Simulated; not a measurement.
{"formula": "MgZr6N", "space_group": "P-1", "property": "surface energy and work function", "of": {"face": "(0 3 1)", "termination": "3 Zr, with MgN at 0.13 Å beneath it as cut"}, "method": {"name": "r²SCAN on a slab", "program": "dft", "known_error": "In our r²SCAN tests, work functions were 0.2 eV too low on average and up to 0.7 (37 faces of 16 crystals), and five elements' mean surface energies within 21% of measurement; compounds' are untested."}, "notes": ["The surface stress is rough: in our test on one face of a metal, it went from 0.8 to 1.9 N/m with the mesh and the thickness.", "The slab is bare and stoichiometric. A learned potential (PET-OMat) chose its cut and starting positions, from which r²SCAN relaxed it, with its middle held. A reconstruction may have been missed, and no other thickness was tried."], "values": {"surface_energy_J_per_m2": 1.6, "work_function_eV": 3.16, "tensile_surface_stress_averaged_over_directions_N_per_m": 1.6, "outer_atoms_move_out_from_slab_middle_A": {"Zr": {"least": -0.47, "greatest": -0.07}}}, "structure": {"cell": {"a": 5.274, "b": 5.858, "c": 5.943, "alpha": 98.65, "beta": 112.75, "gamma": 89.47}, "sites": [["Mg", "1a", 0, 0, 0], ["Zr", "2i", 0.0873, 0.602, 0.2751], ["Zr", "2i", 0.3179, 0.1789, 0.5517], ["Zr", "2i", 0.4467, 0.6988, 0.8391], ["N", "1h", 0.5, 0.5, 0.5]], "relaxed_in": "r²SCAN", "starting_structure": "a calculated one from the Alexandria database", "slab": {"atoms": 48, "thickness_A": 10.4, "surface_cell": {"a": 5.27, "b": 18.39, "gamma": 84.8}}}, "ground_state": {"method": "r²SCAN", "program": "dft", "energy_above_hull_meV_per_atom": 98, "magnetic_order": "none"}, "notes_on_the_results": {"notes": ["The cut breaks 31.1 Zr–Zr (2.92 to 3.76 Å), 12.4 Mg–Zr (2.98 to 3.61 Å) and 4.1 Zr–N (2.23 to 2.29 Å) bonds per nm², for the two new faces together."]}, "run_times": {"this_property": ["The learned potential PET-OMat, first guess at the structure, which DFT may not use (8 atoms): 14 s on 4 vCPUs (AMD EPYC).", "The learned potential PET-OMat, screening and relaxations of candidate slabs, 4 runs (at most 112 atoms): from 47 s (1 face) to 5.5 min (19 faces) on 16 vCPUs, summing to 9.1 min.", "r²SCAN relaxation in a fixed cell, 3 runs (cell with vacuum): from 53 s (40 atoms, 20 k-points, 6 steps) to 2.0 min (40 atoms, 24 k-points, 7 steps) on 16 vCPUs (AMD EPYC), summing to 4.5 min.", "r²SCAN single point, 3 runs (cell with vacuum): from 62 s (40 atoms, 54 k-points) to 66 s (40 atoms, 42 k-points) on 16 vCPUs (AMD EPYC), summing to 3.2 min.", "r²SCAN single point (8 atoms, 1,404 k-points): 64 s on 4 vCPUs (AMD EPYC).", "r²SCAN single point, 2 runs (8 atoms): 4 s (1,134 k-points) and 4 s (1,254 k-points) on one H100 GPU.", "Together these used 4.6 vCPU-hours and 7 s of an H100.", "These runs were for 3 cuts of its faces together."]}}